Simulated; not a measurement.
{"film": "amorphous In–Ga–Zn oxide (In:Ga:Zn = 3:1:2)", "defect": "none", "method": "Plane-wave PAW DFT in VASP 6.6.1, with the potentials In_d, Ga_d_GW, Zn, O and H, at 450 eV, in a periodic amorphous cell of about 72 metal atoms, made self-consistent at the one k-point (¼, ¼, ¼). Each run begins with a rough one in PBEsol, which in a charged cell gives a BRMIX warning, as it starts from neutral atoms. Every run is a single point at a structure that r²SCAN relaxed in our DFT code, in a cell that a learned potential had quenched. r²SCAN and LAK are meta-GGAs, and HSE06 is a screened hybrid. A shift is a core electron's binding energy, as XPS sees it, less its element's mean in the perfect cell. An initial-state shift has no hole, and is that of the depth of r²SCAN's 1s level, for the metals too. A shift with the hole comes from the cost in total energy of taking an electron from one atom's O 1s, In 3d, Ga 2p or Zn 2p shell and out of the cell, while the valence electrons relax, without spin, and the atoms and the other core electrons are held. That cost less the 1s level's depth is set against its mean over eight O, or two atoms of that metal, drawn at random from the perfect cell, and the difference is added to the initial-state shift. So a cell's drawn atoms of one element have the same mean shift in every method, and the methods' agreement on the metals is partly by construction. The crystals were relaxed in r²SCAN in VASP, and then run likewise. In, Ga and Zn count as bonded to O within 2.65, 2.35 and 2.5 Å, and to H within 2.45, 2.2 and 2.25, and H to O within 1.3.", "film's_making": "The film is modelled by 7 cubic, periodic and stoichiometric cells of 168 atoms, with no surface and no hydrogen of their own. A learned potential cooled each from a melt, at 10 K/ps from 1,900 to 700 K, at no pressure. 1 more of this film's cells was dropped for beginning to crystallise. r²SCAN relaxed the cells to zero pressure, though a cube keeps a shear stress of about 1 GPa, and aged them: it put a vacancy (neutral, and +2) or a proton at each O, or a hydride beside each metal atom, relaxed, undid that and relaxed again, and kept any form that was over 0.04 eV lower with no O–O or metal–metal bond. A wider search can still find lower ones. A sputtered or ALD film isn't made so, and its structure may differ.", "known_errors": "An initial-state shift can have the wrong sign beside a defect: in our first 450 or so defects, r²SCAN's hole added 0.4 to 1.0 eV at a hydroxyl, and took 0.3 to 1.0 eV from a metal with trapped electrons, 0.2 ± 0.1 from a hydride's metal and 0.1 ± 0.2 from an O beside a vacancy. Beside a charged defect that was alone, with no free carriers, the shifts would be roughly 0.2 eV higher for each positive charge and lower for each negative one, which can be 100% of them, and that isn't added. The few drawn atoms leave the zero of the shifts with a hole unsure by about 0.04 eV, or 8% of a shift of 0.5 eV. In five defects' cells, a cutoff of 600 eV or four k-points moved r²SCAN's shifts by at most 0.01 eV, or 2% of their mean size. Between gases, such shifts were within about 5% of those of PySCF with all electrons, though each metal had only two or three gases. No larger cell was tried, and no second code has repeated a film.", "lab_check": "Against hydroxyls' measured O 1s shifts in eight crystalline hydroxides and oxyhydroxides, r²SCAN's were 14% (0.16 eV) off on average, mostly too small, which passes our bar of 25%. LAK's and HSE06's were 12% off. In amorphous InGaZnO₄, ZnGa₂O₄ and ZnAl₂O₄, seven separations of O 1s from a metal's line, less the same in that metal's own oxide, were 92% (0.23 eV) off in r²SCAN, which misses that bar, though the sources themselves scatter by 0.1 to 0.3 eV. The shifts of metal–metal bonds in GaSe and InSe had the right sign and were 33% too small, but are too few for a test. No shift at a vacancy or a hydride was checked.", "summary_of": "XPS shifts", "density_g/cm³": 6.19, "cells": 7, "the Ga 2p shift of an atom drawn at random, with the hole, in eV": {"values": 14, "mean": {"r²SCAN": -0.03, "LAK": -0.03, "HSE06": -0.03}, "standard_deviation": {"r²SCAN": 0.17, "LAK": 0.17, "HSE06": 0.18}, "least": {"r²SCAN": -0.3, "LAK": -0.3, "HSE06": -0.3}, "most": {"r²SCAN": 0.29, "LAK": 0.3, "HSE06": 0.3}, "mean_by_the_atom's_neighbours,_or_for_a_hydroxyl's_H_by_its_O's": {"4 O (9 values)": {"r²SCAN": 0.02, "LAK": 0.02, "HSE06": 0.02}, "5 O (5 values)": {"r²SCAN": -0.11, "LAK": -0.11, "HSE06": -0.11}}}, "the In 3d shift of an atom drawn at random, with the hole, in eV": {"values": 14, "mean": {"r²SCAN": -0.01, "LAK": -0.01, "HSE06": -0.01}, "standard_deviation": {"r²SCAN": 0.21, "LAK": 0.22, "HSE06": 0.22}, "least": {"r²SCAN": -0.34, "LAK": -0.32, "HSE06": -0.35}, "most": {"r²SCAN": 0.29, "LAK": 0.31, "HSE06": 0.31}, "mean_by_the_atom's_neighbours,_or_for_a_hydroxyl's_H_by_its_O's": {"5 O (10 values)": {"r²SCAN": 0.03, "LAK": 0.03, "HSE06": 0.03}, "6 O (4 values)": {"r²SCAN": -0.12, "LAK": -0.11, "HSE06": -0.13}}}, "the O 1s shift of an atom drawn at random, with the hole, in eV": {"values": 56, "mean": {"r²SCAN": -0.06, "LAK": -0.06, "HSE06": -0.06}, "standard_deviation": {"r²SCAN": 0.37, "LAK": 0.37, "HSE06": 0.38}, "least": {"r²SCAN": -0.79, "LAK": -0.81, "HSE06": -0.82}, "most": {"r²SCAN": 0.86, "LAK": 0.89, "HSE06": 0.9}, "mean_by_the_atom's_neighbours,_or_for_a_hydroxyl's_H_by_its_O's": {"In2Ga (3 values)": {"r²SCAN": -0.08, "LAK": -0.06, "HSE06": -0.07}, "In2GaZn (4 values)": {"r²SCAN": 0.04, "LAK": 0.04, "HSE06": 0.05}, "In2Zn (5 values)": {"r²SCAN": -0.36, "LAK": -0.38, "HSE06": -0.37}, "In2Zn2 (4 values)": {"r²SCAN": -0.1, "LAK": -0.12, "HSE06": -0.11}, "In3 (5 values)": {"r²SCAN": -0.41, "LAK": -0.4, "HSE06": -0.4}, "In3Ga (3 values)": {"r²SCAN": -0.38, "LAK": -0.38, "HSE06": -0.37}, "In3Zn (11 values)": {"r²SCAN": -0.03, "LAK": -0.02, "HSE06": -0.02}, "InGaZn (7 values)": {"r²SCAN": 0.08, "LAK": 0.1, "HSE06": 0.07}}}, "the Zn 2p shift of an atom drawn at random, with the hole, in eV": {"values": 14, "mean": {"r²SCAN": -0.07, "LAK": -0.07, "HSE06": -0.07}, "standard_deviation": {"r²SCAN": 0.19, "LAK": 0.19, "HSE06": 0.2}, "least": {"r²SCAN": -0.38, "LAK": -0.37, "HSE06": -0.39}, "most": {"r²SCAN": 0.29, "LAK": 0.29, "HSE06": 0.31}}, "the binding energy of O 1s less Ga 2p's, less the same in crystalline β-Ga₂O₃, in eV": {"values": 7, "mean": {"r²SCAN": -0.39, "LAK": -0.38, "HSE06": -0.39}, "standard_deviation": {"r²SCAN": 0.06, "LAK": 0.07, "HSE06": 0.07}, "least": {"r²SCAN": -0.47, "LAK": -0.47, "HSE06": -0.48}, "most": {"r²SCAN": -0.3, "LAK": -0.3, "HSE06": -0.3}}, "the binding energy of O 1s less In 3d's, less the same in crystalline In₂O₃, in eV": {"values": 7, "mean": {"r²SCAN": 0.02, "LAK": 0.02, "HSE06": -0.01}, "standard_deviation": {"r²SCAN": 0.06, "LAK": 0.06, "HSE06": 0.06}, "least": {"r²SCAN": -0.05, "LAK": -0.05, "HSE06": -0.08}, "most": {"r²SCAN": 0.12, "LAK": 0.12, "HSE06": 0.09}}, "the binding energy of O 1s less Zn 2p's, less the same in crystalline ZnO, in eV": {"values": 7, "mean": {"r²SCAN": -0.41, "LAK": -0.38, "HSE06": -0.36}, "standard_deviation": {"r²SCAN": 0.06, "LAK": 0.08, "HSE06": 0.05}, "least": {"r²SCAN": -0.47, "LAK": -0.46, "HSE06": -0.44}, "most": {"r²SCAN": -0.31, "LAK": -0.25, "HSE06": -0.28}}}